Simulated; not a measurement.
{"formula": "Ge2As2Te5", "space_group": "P-3m1", "property": "a calculation that gave no result", "of": {"calculation": "band gap's change with temperature"}, "method": {"name": "the non-adiabatic theory of Allen, Heine and Cardona, with r²SCAN's electrons and harmonic phonons from displaced atoms in a supercell", "program": "dft"}, "notes": ["The remaining notes are on the crystal's structure and ground state.", "The ground state's two gaps alone don't show whether spin–orbit coupling has inverted the bands.", "With spin–orbit coupling a gap in r²SCAN+rVV10 is usually too narrow, unless the bands are inverted, so it needn't be nearer the real one than the gap without."], "caution": "The crystal's structure or ground state is in some doubt; see the notes after the results.", "structure": {"cell": {"a": 4.117, "c": 16.741}, "sites": [["Ge", "2d", "1/3", "2/3", 0.1053], ["As", "2c", 0, 0, 0.3181], ["Te", "1a", 0, 0, 0], ["Te", "2d", "1/3", "2/3", 0.4101], ["Te", "2d", "1/3", "2/3", 0.7925]], "relaxed_in": "r²SCAN+rVV10", "starting_structure": "a calculated one from the Materials Project"}, "ground_state": {"method": "r²SCAN+rVV10", "program": "dft", "energy_above_hull_meV_per_atom": 30, "magnetic_order": "none"}, "notes_on_the_results": {"notes": ["The long polar waves need the crystal's Born charges, which couldn't be had. The response to a field didn't converge with the k-points.", "The remaining notes are on the crystal's structure and ground state.", "In r²SCAN+rVV10, a gap as narrow as this crystal's is often half the real one, or less."]}, "run_times": {"this_calculation": ["r²SCAN single point (9 atoms, 225 k-points): 16 s on 4 vCPUs (Intel Xeon).", "r²SCAN DFPT permittivity and Born charges with their ground state (9 atoms, 225 k-points, 1,024-point k-mesh for the field's response in a reduced basis): 5.2 min on 16 vCPUs (AMD EPYC).", "r²SCAN DFPT permittivity and Born charges with their ground state (9 atoms, 784 k-points, 2,904-point k-mesh for the field's response in a reduced basis): 6.1 min on 32 vCPUs (AMD EPYC).", "The learned potential PET-OMAD, relaxation, and quasi-harmonic phonons in supercells (9-atom unit cell): 72 s on 4 vCPUs (Intel Xeon).", "The learned potential PET-MAD, relaxation, and quasi-harmonic phonons in supercells (9-atom unit cell): 1.8 min on 4 vCPUs (Intel Xeon).", "Together these used 4.8 vCPU-hours."]}}